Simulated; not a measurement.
{"fragment": "Rh(CH2CHCH2)(CO)2", "formula": "RhC5H5O2", "covered_by": "O*, 8 in the cell, or 7.5 a nm²", "face": "Rh(211)", "about": "Part of a network of reactions for the thermal atomic layer deposition of Rh on itself. The slab was cut from the crystal at rev-vdW-DF2's lattice (a = 3.811 Å), and is 8.4 Å thick, with its lowest 50% of atoms held. It has (111) terraces three atoms wide, between (100) steps. In rev-vdW-DF2's tests of this slab with Cl, CO and an adatom, a finer k-mesh than the energies' moved an energy of adsorption by up to 0.02 eV (1.3%), a wider cell (where the site was the same) by 0.006 eV (0.4%), and more held layers by 0.03 eV (1.7%), where the percentages are of those energies' mean size. The clean slab has no moment in rev-vdW-DF2, but r²SCAN+rVV10 has a magnetic state that is 2 meV an atom lower, which isn't used.", "method": "Plane-wave PAW DFT in our DFT code. rev-vdW-DF2 made the structures and vibrations, from starts that learned potentials proposed, and r²SCAN+rVV10, optB88-vdW and RPBE are single points on those structures. optB88-vdW is close kin to rev-vdW-DF2, so their agreement shows little. RPBE has no dispersion, so it binds large fragments too weakly, to the slab and to each other. A star marks what is adsorbed. Energies are electronic, with no zero-point energy unless they say so. PET-MAD ran with D3 dispersion. The slab is Rh72, with its lowest 36 atoms held, in a cell of 1.07 nm² by 27.5 Å, with a dipole correction. Its k-mesh is 2×2 shifted for structures and 3×3 for energies, which are extrapolated from a Gaussian smearing of 0.2 eV. Each energy had a search for lower electronic states. rev-vdW-DF2's also tested for a magnet, and the other methods have spin only where it found one. In a bond or a structure the slab's atoms are marked (s) and the layer's (l), and z is from the slab's highest atom under the layer alone. Atoms count as bonded within 1.22 times the sum of their covalent radii plus 0.1 Å, and hollows of different stacking aren't told apart. Wavenumbers are with the slab held still, so by the reduced mass the stretch of a bond to one of its atoms is too low, by up to about half where that atom is much the lighter. The layer is held still too, so the stretch of a heavy atom's bond to one of its light atoms can be several times too low. The layer's copies are spectators, and whatever the equation names is added to them. Every structure has that same count, which stay whole on the slab but are arranged anew, and its energy is taken against the layer alone, as its own search arranged it, which needn't be the lowest way. What is added can squeeze the spectators into the rest of a small cell, which can cost more than on a wide face at this coverage. Only a metal atom that is added, bare or in a complex, may bond to spectators, and not if one of its ligands is their like. Any other bond to one counts as another species, and so as another step. Whether such a layer would form, or last at a process's temperature, isn't tested here.", "the_layer_alone_in_rev-vdW-DF2": {"copies_by_their_bonds": {"O to 3 Rh": 8}}, "known_errors": ["Against 9 binding energies of H, O and small molecules on Ru, Rh and Ir, derived from measurements, the mean absolute error was 0.33 eV (29% of the mean size) in rev-vdW-DF2, 0.49 (43%) in r²SCAN+rVV10, 0.33 (29%) in optB88-vdW and 0.29 (25%) in RPBE. In rev-vdW-DF2, all of them were too strong. RPBE's error is mostly that of NH₃ and two alkanes, which it binds too weakly or not at all. In rev-vdW-DF2, 7 differences between them of over 0.2 eV (0.61 on average) were 25% off, and 100% had the right sign. So rev-vdW-DF2 missed our pass mark (0.2 eV and 25%, with differences under 50% off and 85% right in sign). Trends between faces are barely tested. No measured case had a halogen, a precursor or a large ligand, or was on Mo or a compound.", "In all 26 whole reactions that were checked against tabulated enthalpies (of metal halides, carbonyls and RuO₄), all four methods put the way from the gaseous precursor to the film too far uphill, by a mean 1.6 to 1.9 eV a molecule (47% to 57% of the mean size). Their spread doesn't show this error, and how it's shared among the steps is unknown.", "That check is of clean faces. Among spectators only two values were checked, water's binding among O on Ru and CO's barrier to burning among O on Rh (with 0.44 of a layer, against the measured 0.5), and the mean absolute error was 0.18 eV (20% of the mean size) in rev-vdW-DF2, 0.33 (37%) in r²SCAN+rVV10, 0.18 (21%) in optB88-vdW and 0.27 (30%) in RPBE. These are too few for a pass.", "A lower arrangement may exist. A fragment that is no step's reactant has seldom had such a start.", "Of 161 random states and tops on covered faces, a search twice as long from another seed found one lower by over 0.1 eV for 29 (18%), by 1.12 eV at most, and only a higher one for 25. It found one for 1 of the 2 that had none.", "In 14 random cases with no spin in the narrower cells, VASP's r²SCAN+rVV10 gave the saddles' heights over their two ends within 0.008 eV of this program's on average (1.0% of their mean size), and 0.04 eV at worst."], "search": "The learned potential PET-MAD relaxed 56 starts, and then 32 changes to the lowest. The starts brought the free molecule down onto the layer or into a hole in it, or took its poses from the clean face, so a lower form may lie behind a barrier. Another learned potential relaxed the lowest again. DFT relaxed 7 of the proposed structures. The given state is from one that was taken from the path of a step.", "reaction": "Rh(CH2CHCH2)(CO)2(g) → Rh(CH2CHCH2)(CO)2*", "its_energy_eV": {"covered": {"rev-vdW-DF2": -2.45, "r²SCAN+rVV10": -3.0, "optB88-vdW": -2.3, "RPBE": -0.2, "range": "2.80 eV, 141% of their mean size (0.70 eV without RPBE)", "signs": "agree"}, "clean": {"rev-vdW-DF2": -4.3, "r²SCAN+rVV10": -4.9, "optB88-vdW": -4.17, "RPBE": -2.3}}, "rise_from_the_clean_face_eV": {"rev-vdW-DF2": 1.85, "r²SCAN+rVV10": 1.9, "optB88-vdW": 1.88, "RPBE": 2.1, "range": "0.25 eV, 13% of their mean size (0.05 eV without RPBE)", "signs": "agree"}, "entrance": "PET-MAD pressed the molecule through the layer onto the slab and lifted it off in several ways, and DFT relaxed only the highest point of the lowest one or two, with the height of its centre held and springs that keep its bonds from stretching far, which can raise it. A point whose layer then moved by over 0.8 Å is passed over, so the easiest way in may be lower. It lay 3.2 Å from the slab, and at -0.37 eV against the free molecule in rev-vdW-DF2. So no clear barrier over the gas was seen, but the potential may hide one further in.", "in_rev-vdW-DF2": {"bonded": "Rh to 5 Rh; C to 2 Rh; C to 1 Rh (×2)", "bonded_on_the_clean_face": "Rh to 5 Rh; C to 2 Rh; H to 1 Rh; C to 1 Rh (×3)", "bonds_to_the_slab_Å": {"Rh1–Rh(s)": [2.66, 2.68, 2.69, 2.73, 2.81], "C7–Rh(s)": [2.16, 2.53], "C10–Rh(s)": [2.03], "C12–Rh(s)": [2.06]}, "own_bonds_Å": {"Rh1–C2": 2.2, "Rh1–C5": 2.26, "C2–C5": 1.41, "C5–C7": 1.46, "Rh1–C10": 1.97, "C10–O11": 1.18, "Rh1–C12": 1.97, "C12–O13": 1.18}, "bader_charge_e": -0.06, "bader_charges_e": {"Rh1": 0.33, "C2": -0.08, "C5": -0.06, "C7": -0.14, "C10": 0.88, "O11": -1.07, "C12": 0.85, "O13": -1.08}, "work_function_eV": {"the_layer_alone": 5.71, "with_it": 5.48}, "wavenumbers_cm-1": "75 83 89 118 119 145 158 173 219 231 327 363 375 399 410 422 431 451 477 509 672 787 907 930 981 999 1077 1166 1220 1325 1400 1479 1821 1839 2759 3016 3036 3055 3136", "to_the_nearest_spectators_Å": ["H6–O(l) 2.52", "C10–O(l) 2.86", "O11–O(l) 2.99"], "structure_Å": "Rh1 0.00 0.00 0.75; C2 0.11 -0.62 2.86; H3 -0.85 -1.03 3.17; H4 0.48 0.23 3.43; C5 1.01 -1.45 2.16; H6 2.06 -1.15 2.07; C7 0.67 -2.81 1.77; H8 1.59 -3.45 1.78; H9 -0.12 -3.29 2.36; C10 -1.77 0.64 1.34; O11 -2.25 1.38 2.12; C12 1.06 1.58 1.25; O13 1.45 2.14 2.20; Rh(s) -1.19 0.90 -1.63; Rh(s) 0.86 -0.78 -1.68; Rh(s) 1.22 1.78 -0.80; Rh(s) -2.54 -0.70 0.02; Rh(s) -0.39 -2.52 -0.09; Rh(s) 1.58 -4.16 -0.17; O(l) 3.47 -1.70 0.06; O(l) -4.29 -0.66 0.95; O(l) -2.72 3.48 0.04"}, "notes": ["Rh(CH2CHCH2)(CO)2* is bound differently on the clean face (Rh to 5 Rh; C to 2 Rh; H to 1 Rh; C to 1 Rh (×3)), so the two faces' values are of unlike states."], "run_times": ["a search for a fragment's layers with the learned potential PET-MAD (97 atoms): 5,657 s on 16 vCPUs (AMD EPYC).", "anneals by molecular dynamics, and relaxations with a learned potential, and not DFT (80 atoms): 47 s on one shared H100.", "relaxations with a learned potential, and not DFT, 2 runs (80 to 93 atoms): 1 to 3 s each on one shared H100.", "rev-vdW-DF2 relaxation of a slab in our DFT code, 12 runs (80 to 93 atoms): 91 to 1,750 s each on 16 vCPUs (AMD EPYC, Intel Xeon).", "rev-vdW-DF2 single point on a slab in our DFT code, with a search for lower electronic states, 8 runs (80 to 93 atoms): 39 to 941 s each on 16 vCPUs (AMD EPYC, Intel Xeon).", "a search for a fragment's poses with the learned potential PET-MAD (85 atoms): 1,250 s on 16 vCPUs (AMD EPYC).", "a search for a fragment's poses among spectators with the learned potential PET-MAD (93 atoms): 792 s on 16 vCPUs (AMD EPYC).", "r²SCAN+rVV10 single point on a slab in our DFT code, with a search for lower electronic states, 4 runs (80 to 93 atoms): 329 to 598 s each on 16 vCPUs (AMD EPYC, Intel Xeon).", "optB88-vdW single point on a slab in our DFT code, with a search for lower electronic states, 4 runs (80 to 93 atoms): 64 to 109 s each on 16 vCPUs (AMD EPYC, Intel Xeon).", "RPBE single point on a slab in our DFT code, with a search for lower electronic states, 4 runs (80 to 93 atoms): 41 to 119 s each on 16 vCPUs (AMD EPYC, Intel Xeon).", "rev-vdW-DF2 force constants of an adsorbate by finite differences in our DFT code, 3 runs (93 atoms): 449 to 574 s each on 16 vCPUs (AMD EPYC).", "rev-vdW-DF2 relaxation with a molecule's height held in our DFT code, with the learned potential PET-MAD choosing the steps, 2 runs (93 atoms): 191 to 242 s each on 16 vCPUs (AMD EPYC)."]}